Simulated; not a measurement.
{"formula": "SrGe2As2", "space_group": "R-3m", "property": "electric field gradients and quadrupole couplings", "method": {"name": "r²SCAN+rVV10", "program": "dft", "known_error": "In our tests on 74 crystals, 83 quadrupole couplings of various elements lay typically 10% from the measured ones, and within 25% four times in five, though small ones can be far off."}, "notes": ["The gradients are for atoms at rest. Vzz is the tensor's principal value of largest size. A coupling is the size of eQVzz/h, for the isotope's tabulated quadrupole moment Q (Stone, IAEA, INDC(NDS)-0833, 2021)."], "caution": "Some of these results are doubtful; see the notes after them.", "structure": {"cell": {"a": 4.002, "c": 25.592}, "sites": [["Sr", "3a", 0, 0, 0], ["Ge", "6c", 0, 0, 0.2051], ["As", "6c", 0, 0, 0.4143]], "relaxed_in": "r²SCAN+rVV10", "starting_structure": "a calculated one from the Alexandria database"}, "values": {"sites": {"Sr": {"Vzz_1e21_V_per_m2": -0.96, "asymmetry": 0.0, "isotope": "87Sr", "quadrupole_coupling_size_MHz": 7.05, "highest_NQR_line_MHz": 1.18}, "Ge": {"Vzz_1e21_V_per_m2": -3.32, "asymmetry": 0.0, "isotope": "73Ge", "quadrupole_coupling_size_MHz": 15.7, "highest_NQR_line_MHz": 2.62}, "As": {"Vzz_1e21_V_per_m2": -8.19, "asymmetry": 0.0, "Vzz_axis": "along c", "isotope": "75As", "quadrupole_coupling_size_MHz": 61.6, "highest_NQR_line_MHz": 30.8}}}, "ground_state": {"method": "r²SCAN+rVV10", "program": "dft", "energy_above_hull_meV_per_atom": 113, "magnetic_order": "none"}, "notes_on_the_results": {"notes": ["By Löwdin's projections, As's p orbital along the axis of Vzz holds 1.31 electrons, and the two across it 1.18 each on average. These counts move charge from anions to cations, so they compare only between sites with like neighbours, and to about 0.03 electron. In our tests an imbalance of under 0.2 electron followed the gradient poorly.", "At Sr and Ge, a coarser mesh of k-points may change the gradient by up to a quarter, or by 0.04 × 10²¹ V/m² where it is small.", "The remaining notes are on the crystal's structure and ground state.", "Another structure of this formula, one built by analogy with a form of BaGe₂As₂, in space group P4_2mc, lies 85 meV per atom below the crystal.", "The ground state's bands, in r²SCAN+rVV10, touch or overlap only slightly, and that functional can close a real gap."]}, "run_times": {"this_property": ["r²SCAN+rVV10 single point with electric field gradients, 2 runs (5 atoms): 5 s (2,000 k-points) and 14 s (3,200 k-points) on 16 vCPUs (Intel Xeon).", "r²SCAN+rVV10 single point (5 atoms, 800 k-points): 18 s on 4 vCPUs (Intel Xeon).", "Together these used 6.3 vCPU-minutes."]}}